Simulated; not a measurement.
{"step": "COOH* → CO* + OH*", "face": "TaSi₂(10-12)", "about": "Part of a network of reactions for the thermal atomic layer deposition of TaSi2 on itself. The slab was cut from the crystal at rev-vdW-DF2's lattice (a = 4.800, c = 6.586 Å), and is 7.6 Å thick, with its lowest 52% of atoms held and Si outermost. In rev-vdW-DF2 it had the lowest surface energy of 24 endings of 6 low-index faces that aren't polar, each in its smallest cell, at chemical potentials midway between those of the film's equilibria with its two neighbouring solids. In rev-vdW-DF2's tests of this slab with Cl, CO and an adatom, a finer k-mesh than the energies' moved an energy of adsorption by up to 0.009 eV (0.6%), a wider cell (where the site was the same) by 0.01 eV (0.7%), and more held layers by 0.06 eV (3.8%), where the percentages are of those energies' mean size.", "method": "Plane-wave PAW DFT in our DFT code. rev-vdW-DF2 made the structures and vibrations, from starts that learned potentials proposed, and r²SCAN+rVV10, optB88-vdW and RPBE are single points on those structures. optB88-vdW is close kin to rev-vdW-DF2, so their agreement shows little, and RPBE has no dispersion, so it binds large fragments too weakly. A star marks what is adsorbed. Each fragment is alone in its cell on a clean face, where a film that grows is crowded and rough. Energies are electronic, with no zero-point energy unless they say so. The slab is Ta27Si60, with its lowest 45 atoms held, in a cell of 1.53 nm² by 22.5 Å, with a dipole correction. Its k-mesh is 2×2 shifted for structures and 3×3 shifted for energies, which are extrapolated from a Gaussian smearing of 0.2 eV. Each energy had a search for lower electronic states. rev-vdW-DF2's also tested for a magnet, and the other methods have spin only where it found one. Wavenumbers are with the slab held still, so by the reduced mass the stretch of a bond to one of its atoms is too low, by up to about half where that atom is much the lighter. Reactants and products are each at their lowest found, and apart, from runs that aren't among those timed here. Atoms count as bonded within 1.22 times the sum of their covalent radii plus 0.1 Å, and hollows of different stacking aren't told apart.", "search": "The learned potential PET-MAD began 18 scans and 40 guesses with the bonds half made, and refined the lowest, which it also tried at 24 other places. Another learned potential climbed from 32 copies of the lowest tops. DFT tried 4 of the lowest paths, and a lower one may exist. Moves between sites and conformers are taken to be faster than the step. One calculator jumped between all these structures, which is the likely cause of any warning on its trajectory's energy.", "known_errors": ["Against 15 barriers of small molecules on Ru, Rh, Ir and NiAl, derived from measurements (three are those of functionals that match molecular beams, one of them RPBE), the mean absolute error was 0.41 eV (46% of the mean size) in rev-vdW-DF2, 0.50 (55%) in r²SCAN+rVV10, 0.35 (39%) in optB88-vdW and 0.16 (18%) in RPBE. On average rev-vdW-DF2 put the 7 from the gas 0.56 eV (77%) too low, the 5 splittings on the surface 0.29 eV (31%) too low and the 3 recombinations 0.28 eV (22%) too high. In rev-vdW-DF2, 29 differences between them of over 0.2 eV (0.87 on average) were 58% off, and 86% had the right sign. So rev-vdW-DF2 missed our pass mark (0.2 eV and 25%, with differences under 50% off and 85% right in sign). RPBE met it. Trends between faces are barely tested. No measured case had a halogen, a precursor or a large ligand, or was on Mo or a silicide.", "A random 162 steps were searched again on PET-MAD alone, about three times as hard and from another seed. In rev-vdW-DF2 its top was over 0.1 eV lower (about 14% of a typical barrier) in 24, and that much higher in 11. Only 10 of the lower ones were converged saddles that lead to the products, and those were at most 0.5 eV lower.", "As a test of the program alone, VASP made r²SCAN+rVV10 single points on the same structures for 1099 steps of smaller fragments without spin. Its barriers differed from our DFT code's by a mean 0.004 eV (0.6% of their mean size), and by at most 0.03."], "outcome": "The top is a saddle that was converged on DFT's forces, with a negative curvature along its mode. DFT relaxations from its two sides gave the structures before and after it. Those could stop at 0.05 eV/Å, so either may be a shelf and no true minimum.", "top_above_the_reactants_eV": {"rev-vdW-DF2": 0.88, "r²SCAN+rVV10": 0.95, "optB88-vdW": 0.84, "RPBE": 1.01, "range": "0.17 eV, 18% of their mean size (0.11 eV without RPBE)"}, "reaction_energy_eV": {"rev-vdW-DF2": -0.9, "r²SCAN+rVV10": -0.95, "optB88-vdW": -0.95, "RPBE": -1.0, "range": "0.10 eV, 11% of their mean size (0.05 eV without RPBE)", "signs": "agree"}, "rates": {"about": "By transition-state theory, at kT/h over the highest in free energy of the top and the two sides, with no tunnelling, diffusion or count of equivalent paths. Where two fragments meet, a constant is per site, and is to be multiplied by both coverages. The adsorbate's atoms vibrate harmonically on a rigid slab, with imaginary modes and those under 50 cm⁻¹ raised to that, which understates the entropy of what is loosely bound.", "°C": [200, 300, 400], "forward": {"rev-vdW-DF2_zero_point_change_to_the_top_eV": -0.06, "rev-vdW-DF2_prefactor_over_the_top_at_300_°C_per_s": "4.3e+12", "log10_rate_constant_per_s": {"rev-vdW-DF2": [3.9, 5.4, 6.5], "r²SCAN+rVV10": [3.1, 4.8, 6.0], "optB88-vdW": [4.3, 5.8, 6.8], "RPBE": [2.4, 4.2, 5.5], "range": [1.9, 1.6, 1.3], "range_without_RPBE": [1.2, 1.0, 0.8]}}, "backward": {"rev-vdW-DF2_zero_point_change_to_the_top_eV": 0.0, "rev-vdW-DF2_prefactor_over_the_top_at_300_°C_per_s": "5.6e+11", "log10_rate_constant_per_s": {"rev-vdW-DF2": [-7.2, -3.9, -1.6], "r²SCAN+rVV10": [-8.5, -5.0, -2.5], "optB88-vdW": [-7.2, -4.0, -1.7], "RPBE": [-9.7, -6.0, -3.4], "range": [2.5, 2.1, 1.8], "range_without_RPBE": [1.3, 1.1, 0.9]}}}, "in_rev-vdW-DF2": {"apart": {"COOH*": "O to 1 Si; C to 1 Ta", "CO*": "C to 1 Ta", "OH*": "O to 1 Si and 1 Ta"}, "along_the_path": {"before": {"eV_against_the_top_on_the_structures_mesh": -0.47, "parting_C2–O3_Å": 1.35, "bonded": "O to 1 Ta; C to 1 Ta"}, "top": {"eV_against_the_top_on_the_structures_mesh": 0.0, "parting_C2–O3_Å": 1.53, "bonded": "O to 1 Ta; C to 1 Si and 2 Ta; O to 1 Si"}, "after": {"eV_against_the_top_on_the_structures_mesh": -1.41, "parting_C2–O3_Å": 2.98, "bonded": "O to 1 Ta; C to 2 Ta; O to 1 Si"}}, "at_the_top": {"bonds_to_the_slab_Å": {"O1–Ta(s)": [2.14], "C2–Ta(s)": [2.19, 2.75], "C2–Si(s)": [2.36], "O3–Si(s)": [2.0]}, "own_bonds_Å": {"O1–C2": 1.26, "C2–O3": 1.53, "O3–H4": 0.99}, "bader_charge_e": -1.05, "bader_charges_e": {"O1": -1.19, "C2": 0.67, "O3": -1.1, "H4": 0.58}, "work_function_eV": {"clean": 4.94, "with_it": 4.63}, "d_band_centre_of_the_bonded_atoms_when_clean_eV": 0.59, "largest_move_of_a_slab_atom_Å": 1.44, "wavenumbers_cm-1": "137i 113 203 257 309 481 520 660 732 1068 1380 3471", "structure_Å": "O1 0.00 0.00 0.67; C2 -1.20 0.23 0.35; O3 -2.10 -0.41 1.41; H4 -1.51 -0.91 2.01; Ta(s) 1.07 -0.04 -1.18; Ta(s) -2.08 1.05 -1.48; Si(s) -2.79 -1.44 -0.16"}}, "notes_on_the_results": {"doubts": ["The top moves an atom of the slab by 1.44 Å, so it doesn't simply lie on the face as that was cut."]}, "run_times": ["a search for a fragment's poses with the learned potential PET-MAD (91 atoms): 453 s on 16 vCPUs (AMD EPYC).", "a search for a step's saddles with the learned potential PET-MAD (91 atoms): 1,166 s on 16 vCPUs (AMD EPYC).", "rev-vdW-DF2 search for a saddle and its ends in our DFT code, with the learned potential PET-MAD choosing the steps, 2 runs (91 atoms): 423 to 974 s each on 16 vCPUs (AMD EPYC).", "rev-vdW-DF2 relaxation of a slab in our DFT code (87 atoms): 36 s on 16 vCPUs (AMD EPYC).", "rev-vdW-DF2 single point on a slab in our DFT code, with a search for lower electronic states, 3 runs (87 to 91 atoms): 24 to 279 s each on 16 vCPUs (AMD EPYC).", "r²SCAN+rVV10 single point on a slab in our DFT code, with a search for lower electronic states, 2 runs (87 to 91 atoms): 109 to 166 s each on 16 vCPUs (AMD EPYC).", "optB88-vdW single point on a slab in our DFT code, with a search for lower electronic states, 2 runs (87 to 91 atoms): 45 to 263 s each on 16 vCPUs (AMD EPYC, Intel Xeon).", "RPBE single point on a slab in our DFT code, with a search for lower electronic states, 2 runs (87 to 91 atoms): 39 to 64 s each on 16 vCPUs (AMD EPYC).", "searches for saddles and their ends with a learned potential, and not DFT (91 atoms): 42 s on one shared H100.", "rev-vdW-DF2 force constants of an adsorbate by finite differences in our DFT code (91 atoms): 492 s on 16 vCPUs (AMD EPYC)."]}